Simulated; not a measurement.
{"formula": "LaInTeO6", "space_group": "P-31c", "property": "effective masses", "method": {"name": "r²SCAN without spin–orbit coupling or phonons, as the bare bands' conductivity masses, averaged over each edge's carriers at 300 K", "program": "The DFT code and BoltzTraP2 26.3.1", "known_error": "We have no test on bands as narrow as its holes', whose masses depend strongly on the functional, and whose real carriers often hop as small polarons, while in our tests the electrons' masses of 12 semiconductors were 8% off HSE06's."}, "notes": ["A carrier's mass is the harmonic mean over directions.", "The distance to the next band is the least at one k-point, among the states within 0.1 eV of the edge.", "Coordinates of k are in the reciprocal axes of the conventional cell.", "The remaining notes are on the crystal's structure and ground state.", "The gap in r²SCAN is typically 20 to 30% too narrow, by our tests."], "values": {"electron_mass_mₑ": 0.52, "electron_masses_by_direction_mₑ": {"in the ab plane": 0.49, "along c": 0.59}, "electron_density_of_states_mass_mₑ": 0.51, "effective_density_of_conduction_states_at_300_K_per_cm3": 9e+18, "conduction_bottom_at": "Γ", "distance_to_the_next_conduction_band_eV": 0.71, "hole_mass_mₑ": 5.0, "hole_masses_by_direction_mₑ": {"in the ab plane": 6.8, "along c": 3.3}, "hole_density_of_states_mass_mₑ": 9.5, "effective_density_of_valence_states_at_300_K_per_cm3": 7.3e+20, "valence_top_at": "near k = (0.34, 0.31, 0.46)", "distance_to_the_next_valence_band_eV": 0.0}, "structure": {"cell": {"a": 5.41, "c": 10.24}, "sites": [["La", "2b", 0, 0, 0], ["In", "2c", "1/3", "2/3", 0.25], ["Te", "2d", "2/3", "1/3", 0.25], ["O", "12i", 0.0322, 0.381, 0.6424]], "relaxed_in": "r²SCAN", "starting_structure": "a calculated one from the Alexandria database"}, "ground_state": {"method": "r²SCAN", "program": "dft", "energy_above_hull_meV_per_atom": 11, "magnetic_order": "none"}, "run_times": {"this_property": ["r²SCAN single point with band energies, 2 runs (18 atoms, 48 k-points): 7 s (bands at 1 k-point) and 20 s (bands at 35 k-points) on 4 vCPUs (AMD EPYC).", "r²SCAN single point with band energies, 4 runs (18 atoms, 48 k-points): from 14 s (bands at 165 k-points) to 21 s (bands at 320 k-points) on 16 vCPUs (AMD EPYC), summing to 72 s.", "BoltzTraP2, band interpolation and Boltzmann transport (18 atoms, 8 bands, 378 irreducible k-points): 6 s on 4 vCPUs (AMD EPYC).", "Together these used 21 vCPU-minutes."]}}